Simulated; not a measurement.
{"formula": "Sm2B4O9", "space_group": "P-1", "property": "refractive index and optical absorption", "method": {"name": "r²SCAN by independent particles, moved to HSE06's gap, without excitons, local fields, phonons or spin–orbit coupling", "program": "our DFT code", "known_error": "We have no test with 4f electrons held in the core, and in our tests on 54 other crystals with direct gaps over 1.2 eV, it missed the refractive index measured below the gap by 3% on average."}, "notes": ["The 4f electrons of Sm are held in the core, so every transition from or to them is missing, and the real crystal can absorb light below these onsets.", "The onsets share the error of HSE06's gap. In our tests on 19 crystals other than halides to which it gave over 6 eV, HSE06 missed the measured gap, mostly an edge of absorption, by 0.65 eV on average, and was usually too narrow.", "Coordinates of k are in the reciprocal axes of the conventional cell.", "The remaining notes are on the crystal's structure and ground state.", "Sm is calculated as trivalent, with its 4f electrons held in the core, so their moment and levels are left out. Its PAW file is pslibrary's, regenerated with an added f projector that was set by agreement with VASP.", "Sm's empty 4f level may really lie below the conduction band, and narrow the gap.", "The gap in r²SCAN is usually too narrow, unless a real 4f level lies inside it."], "structure": {"cell": {"a": 6.222, "b": 6.517, "c": 7.56, "alpha": 102.19, "beta": 96.97, "gamma": 102.61}, "sites": [["Sm", "2i", 0.0464, 0.0926, 0.2836], ["Sm", "2i", 0.3869, 0.6772, 0.3572], ["B", "2i", 0.1255, 0.3564, 0.6529], ["B", "2i", 0.1618, 0.6768, 0.925], ["B", "2i", 0.2282, 0.3343, 0.9804], ["B", "2i", 0.4948, 0.1507, 0.188], ["O", "2i", 0.0059, 0.7838, 0.0169], ["O", "2i", 0.0412, 0.5352, 0.7489], ["O", "2i", 0.0762, 0.8151, 0.4409], ["O", "2i", 0.2603, 0.2639, 0.7914], ["O", "2i", 0.2724, 0.5675, 0.037], ["O", "2i", 0.2774, 0.4066, 0.5267], ["O", "2i", 0.3142, 0.8614, 0.8805], ["O", "2i", 0.359, 0.2813, 0.1391], ["O", "2i", 0.4347, 0.0506, 0.3223]], "relaxed_in": "r²SCAN", "starting_structure": "a calculated one from the Materials Project"}, "values": {"refractive_index_at_long_wavelengths": 1.81, "electronic_permittivity": 3.26, "refractive_index_at_589_nm": 1.82, "refractive_index_at_589_nm_by_polarisation": {"at 47° from b": 1.8, "at 19° from a": 1.83, "at 26° from c": 1.84}, "birefringence_at_long_wavelengths": 0.035, "birefringence_at_589_nm": 0.036, "abbe_number": 71, "onset_of_direct_absorption_at_1_per_μm_eV": 7.39, "onset_above_band_gap_eV": 0.14, "onset_of_direct_absorption_at_10_per_μm_eV": 7.82, "direct_absorption_at_589_nm_per_μm": 0, "efficiency_of_an_ideal_solar_cell_0.5_μm_thick_by_direct_absorption_percent": 0.0}, "ground_state": {"method": "r²SCAN", "program": "our DFT code", "energy_above_hull_meV_per_atom": 4, "magnetic_order_without_4f_moments": "none"}, "notes_on_the_results": {"notes": ["Every transition is moved up by 1.19 eV, which makes the least direct gap 7.28 eV, as in HSE06. The band gap in HSE06 is 7.24 eV, and without phonons nothing is absorbed between the two.", "The transition across r²SCAN's least direct gap, at the zone-boundary point k = (0.5, −0.5, 0), is forbidden or nearly so: its Kane energy 2|p|²/m is under 0.01 eV. The first transition at that point whose mean Kane energy is 1 eV or more lies 1.51 eV higher.", "Some polarisation reaches 1 per μm at 7.34 eV, and at 7.62 eV all of them do, a spread of 0.28 eV. The first polarisation lies at 31° from c and the last nearly perpendicular to the ab plane, 50° apart. In between, the strongest absorption falls back to 1.7 per μm, at 7.45 eV.", "Up to 14 eV, the mean ε₂, smoothed by 0.1 eV, has a peak of 4.9 at 10.5 eV."]}, "run_times": {"this_property": ["Our DFT code, HSE06 single point with band energies (30 atoms, 18 k-points, bands at 8 k-points): 1.8 min on 16 vCPUs (AMD EPYC 9R45).", "Our DFT code, r²SCAN single point with independent-particle optics (30 atoms, 64 k-points, 184 bands, k·p interpolation between the k-points): 56 s on 16 vCPUs (Intel Xeon).", "Our DFT code, r²SCAN single point with independent-particle optics (30 atoms, 64 k-points, 1 k-point for the optics, 72 empty bands): 31 s on 16 vCPUs (Intel Xeon).", "Together these used 52 vCPU-minutes."]}}